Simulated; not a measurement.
{"formula": "Ba2CeUAs4", "space_group": "P2/m", "property": "relaxed structure and formation energy", "method": {"name": "r²SCAN+rVV10", "program": "dft", "known_error": "On compounds of Pa to Cm in our tests, with or without rVV10, it missed over 50 measured formation enthalpies by 0.07 to 0.08 eV per atom and 147 volumes by 2.2% on average. Its competing phases and elements may have used any of our builds. Put on one zero, their energies agreed within 0.13 meV per atom in nine of ten, but about one magnetic run in fifty ended in another state."}, "notes": ["A learned potential took the relaxation's first steps, and DFT finished it. No distortion of lower symmetry was looked for, except any that an order of spins or orbitals brings, so the crystal may be unstable against one.", "The values with spin–orbit coupling rest on a further run, with no atom moved and the spins started along c. All the others leave it out. With Pa to Cm we haven't tested the coupling's effect on the formation energy against measurement, and it can differ much between functionals and between programs.", "The hull is built from a list of measured and predicted phases of these elements, in the same method. Most of those were relaxed by a learned potential and then loosely by DFT, which in a few left the potential's cell as it was.", "In our tests the cohesive energies of Th to Cm missed by up to 1 eV per atom.", "A label such as Ba1 counts that element's sites, in the structure's order.", "The formation energy is relative to bcc Ba, fcc Ce, α-U and grey As.", "Our list of phases has no other structure of this formula, so none was compared.", "r²SCAN leaves the 4f electron of trivalent Ce at the Fermi level, which can make an insulator a metal. A partly filled 4f shell has several states in r²SCAN, and a calculation can end in one that is up to 0.1 eV per atom above the lowest.", "A partly filled 5f shell has several states in r²SCAN, and a calculation can end in one that is up to 0.1 eV per atom above the lowest, with another gap and another ranking of the magnetic orders. In our tests, r²SCAN's volumes for metals with moments on uranium ran from 4% too small to 7% too large.", "The moments on uranium are the spins alone, without the orbital moment, which opposes the spin and is usually as large or larger. The real moments on uranium, and their order, may be quite different, and in many such metals they vanish.", "Uranium has no stable isotope, so this crystal is radioactive.", "r²SCAN+rVV10 can give a metal moments that are too large, or that the real one lacks, and can choose the wrong order.", "The moment on Ce is the spin alone, without the orbital moment, which opposes the spin and is usually larger."], "caution": "Some of these results are doubtful; see the notes after them.", "structure": {"cell": {"a": 7.558, "b": 4.356, "c": 7.827, "beta": 108.65}, "sites": [["Ba", "1a", 0, 0, 0], ["Ba", "1e", 0.5, 0.5, 0], ["Ce", "1f", 0, 0.5, 0.5], ["U", "1g", 0.5, 0, 0.5], ["As", "2m", 0.2447, 0, 0.7069], ["As", "2n", 0.2724, 0.5, 0.2954]], "relaxed_in": "r²SCAN+rVV10", "before_relaxation": {"source": "a calculated one from the Alexandria database", "space_group": "P2/m", "cell": {"a": 7.586, "b": 4.375, "c": 7.863, "beta": 108.67}, "sites": [["Ba", "1a", 0, 0, 0], ["Ba", "1e", 0.5, 0.5, 0], ["Ce", "1f", 0, 0.5, 0.5], ["U", "1g", 0.5, 0, 0.5], ["As", "2m", 0.2447, 0, 0.7038], ["As", "2n", 0.2742, 0.5, 0.2984]]}}, "values": {"formation_energy_eV_per_atom": -1.379, "energy_above_hull_meV_per_atom": 0, "cohesive_energy_eV_per_atom": 4.76, "band_gap_eV": 0.0, "states_at_fermi_level_per_eV_per_atom": 0.81, "unenhanced_sommerfeld_coefficient_mJ_per_K2_per_mol_of_atoms": 1.9, "density_g_per_cm3": 6.48, "volume_Å3_per_atom": 30.52, "magnetic_order": "antiferromagnetic", "kind_of_order_is_decided_in_this_method": false, "net_moment_μB_per_formula_unit": 0.0, "formation_energy_with_spin_orbit_eV_per_atom": -1.389, "band_gap_with_spin_orbit_eV": 0.0, "states_at_fermi_level_with_spin_orbit_per_eV_per_atom": 0.86, "dimensions_of_bonding": 3, "is_polar": false, "nearest_neighbours_Å": {"U–As": 2.89, "Ce–As": 2.98, "Ba–As": 3.29}, "neighbours": {"Ba1": "6 As (4 at 3.36 and 2 at 3.38 Å) [BaAs₆ octahedron, angles 81 to 99°]", "Ba2": "6 As (2 at 3.29 and 4 at 3.30 Å) [BaAs₆ octahedron, angles 80 to 100°]", "Ce": "6 As (4 at 2.98 and 2 at 2.99 Å) [CeAs₆ octahedron, angles 83 to 97°]", "U": "6 As (2 at 2.89 and 4 at 2.92 Å) [UAs₆ octahedron, angles 83 to 97°]", "As1": "1 U at 2.89 Å, 2 Ce at 2.98 Å and 3 Ba (2 at 3.30 and 1 at 3.38 Å)", "As2": "2 U at 2.92 Å, 1 Ce at 2.99 Å and 3 Ba (1 at 3.29 and 2 at 3.36 Å)"}, "lowest_mixture_of_other_formulas": [{"formula": "BaUAs2", "space_group": "R-3m", "share_of_atoms": 0.5, "formation_energy_eV_per_atom": -1.247, "structure_is_from": "Alexandria"}, {"formula": "CeAs", "space_group": "Fm-3m", "share_of_atoms": 0.25, "formation_energy_eV_per_atom": -1.717, "structure_is_from": "the Materials Project"}, {"formula": "Ba5As4", "space_group": "Cmce", "share_of_atoms": 0.141, "formation_energy_eV_per_atom": -1.375, "structure_is_by_analogy": true}, {"formula": "Ba3As4", "space_group": "Fdd2", "share_of_atoms": 0.109, "formation_energy_eV_per_atom": -1.213, "structure_is_by_analogy": true}], "energy_above_that_mixture_meV_per_atom": 0}, "notes_on_the_results": {"notes": ["The states at the Fermi level are averaged over about 0.1 eV. Its bands overlap so little that this average may be what gives it most of them, so they and the Sommerfeld coefficient are only rough.", "Through its 6 As, Ba1 shares edges with 6 Ba, 4 Ce and 2 U, and corners with 6 U. Through its 6 As, Ba2 shares edges with 6 Ba, 2 Ce and 4 U, and corners with 6 Ce. Through its 6 As, Ce shares edges with 6 Ba, 2 Ce and 4 U, and corners with 6 Ba. Through its 6 As, U shares edges with 6 Ba, 4 Ce and 2 U, and corners with 6 Ba.", "The magnetic order is undecided, since the lowest states are too close to rank with confidence.", "Any gap is under 0.05 eV, as the valence and conduction bands touch or nearly do. They are at most 0.01 eV apart. DFT can miss strong correlation in the 5f bands of uranium, so the real states at the Fermi level may be quite different."]}, "run_times": {"relaxation_and_ground_state": ["The learned potential PET-OMat, first guess at the structure, which DFT may not use (8 atoms): 9 s on 4 vCPUs (Intel Xeon).", "r²SCAN+rVV10 single point (8 atoms, 36 k-points, spin-polarised): 11 s on 4 vCPUs (AMD EPYC).", "r²SCAN+rVV10 single point, 20 runs: from 5 s (8 atoms, 200 k-points, light settings) to 59 s (8 atoms, 420 k-points, spin-polarised) on 16 vCPUs, summing to 6.0 min.", "r²SCAN+rVV10 relaxation (8 atoms, 144 k-points, spin-polarised, 5 steps): 2.8 min on 16 vCPUs (Intel Xeon).", "r²SCAN+rVV10 single point with band energies (16 atoms, 210 k-points, bands at 164 k-points, spin-polarised): 52 s on 16 vCPUs (AMD EPYC).", "r²SCAN+rVV10 single point with density of states (16 atoms, 40 k-points, 320-point k-mesh for the density of states, spin-polarised): 2.1 min on 16 vCPUs (AMD EPYC).", "r²SCAN+rVV10+SOC single point with density of states (16 atoms, 40 k-points, 320-point k-mesh for the density of states): 17 min on 16 vCPUs (AMD EPYC).", "Together these used 7.8 vCPU-hours."]}}